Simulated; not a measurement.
{"step": "RuF5* + AlH3* → AlH3F* + RuF4*", "face": "RuAl(110)", "about": "Part of a network of reactions for the thermal atomic layer deposition of RuAl on itself. The slab was cut from the crystal at rev-vdW-DF2's lattice (a = 2.993 Å), and is 6.3 Å thick, with its lowest 50% of atoms held and Al and Ru outermost. In rev-vdW-DF2 its surface energy is 42% above that of the lowest face that was tried, (100), at chemical potentials midway between those of the film's equilibria with its two neighbouring solids. In rev-vdW-DF2's tests of this slab with Cl, CO and an adatom, a finer k-mesh than the energies' moved an energy of adsorption by up to 0.007 eV (0.4%), a wider cell (where the site was the same) by 0.01 eV (0.6%), and more held layers by 0.05 eV (2.7%), where the percentages are of those energies' mean size. The clean slab has no moment in rev-vdW-DF2, but r²SCAN+rVV10 has a magnetic state that is 1 meV an atom lower, which isn't used.", "method": "Plane-wave PAW DFT in our DFT code. rev-vdW-DF2 made the structures and vibrations, from starts that learned potentials proposed, and r²SCAN+rVV10, optB88-vdW and RPBE are single points on those structures. optB88-vdW is close kin to rev-vdW-DF2, so their agreement shows little, and RPBE has no dispersion, so it binds large fragments too weakly. A star marks what is adsorbed. Each fragment is alone in its cell on a clean face, where a film that grows is crowded and rough. Energies are electronic, with no zero-point energy unless they say so. The slab is Al32Ru32, with its lowest 32 atoms held, in a cell of 1.01 nm² by 22.5 Å, with a dipole correction. Its k-mesh is 2×2 shifted for structures and 3×3 for energies, which are extrapolated from a Gaussian smearing of 0.2 eV. Each energy had a search for lower electronic states. rev-vdW-DF2's also tested for a magnet, and the other methods have spin only where it found one. Wavenumbers are with the slab held still, so by the reduced mass the stretch of a bond to one of its atoms is too low, by up to about half where that atom is much the lighter. Reactants and products are each at their lowest found, and apart, from runs that aren't among those timed here. For a metal complex that any cycle doses, a whole silane, H2, O2, O3 and N2O, that is only among the forms in which it lands from the gas. Atoms count as bonded within 1.22 times the sum of their covalent radii plus 0.1 Å, and hollows of different stacking aren't told apart.", "search": "The learned potential PET-MAD began 36 scans and 80 guesses with the bonds half made, and refined the lowest, which it also tried at 24 other places. Another learned potential climbed from 32 copies of the lowest tops. DFT tried 1 of the lowest paths, and a lower one may exist. Moves between sites and conformers are taken to be faster than the step. One calculator jumped between all these structures, which is the likely cause of any warning on its trajectory's energy.", "known_errors": ["Against 15 barriers of small molecules on Ru, Rh, Ir and NiAl, derived from measurements (three are those of functionals that match molecular beams, one of them RPBE), the mean absolute error was 0.41 eV (46% of the mean size) in rev-vdW-DF2, 0.50 (55%) in r²SCAN+rVV10, 0.35 (39%) in optB88-vdW and 0.16 (18%) in RPBE. On average rev-vdW-DF2 put the 7 from the gas 0.56 eV (77%) too low, the 5 splittings on the surface 0.29 eV (31%) too low and the 3 recombinations 0.28 eV (22%) too high. In rev-vdW-DF2, 29 differences between them of over 0.2 eV (0.87 on average) were 58% off, and 86% had the right sign. So rev-vdW-DF2 missed our pass mark (0.2 eV and 25%, with differences under 50% off and 85% right in sign). RPBE met it. Trends between faces are barely tested. No measured case had a halogen, a precursor or a large ligand, or was on Mo or a silicide.", "In all 26 whole reactions that were checked against tabulated enthalpies (of metal halides, carbonyls and RuO₄), all four methods put the way from the gaseous precursor to the film too far uphill, by a mean 1.6 to 1.9 eV a molecule (47% to 57% of the mean size). Their spread doesn't show this error, and how it's shared among the steps is unknown.", "A random 162 steps were searched again on PET-MAD alone, about three times as hard and from another seed. In rev-vdW-DF2 its top was over 0.1 eV lower (about 14% of a typical barrier) in 24, and that much higher in 11. Only 10 of the lower ones were converged saddles that lead to the products, and those were at most 0.5 eV lower.", "As a test of the program alone, VASP made r²SCAN+rVV10 single points on the same structures for 1099 steps of smaller fragments without spin. Its barriers differed from our DFT code's by a mean 0.004 eV (0.6% of their mean size), and by at most 0.03."], "outcome": "The top is a saddle that was converged on DFT's forces, with a negative curvature along its mode. DFT relaxations from its two sides gave the structures before and after it. Those could stop at 0.05 eV/Å, so either may be a shelf and no true minimum.", "top_above_the_reactants_eV": {"rev-vdW-DF2": -0.15, "r²SCAN+rVV10": -0.13, "optB88-vdW": -0.17, "RPBE": -0.11, "range": "0.06 eV, 43% of their mean size (0.04 eV without RPBE)"}, "reaction_energy_eV": {"rev-vdW-DF2": -1.55, "r²SCAN+rVV10": -1.49, "optB88-vdW": -1.63, "RPBE": -1.46, "range": "0.17 eV, 11% of their mean size (0.14 eV without RPBE)", "signs": "agree"}, "rates": {"about": "By transition-state theory, at kT/h over the highest in free energy of the top and the two sides, with no tunnelling, diffusion or count of equivalent paths. Where two fragments meet, a constant is per site, and is to be multiplied by both coverages. The adsorbate's atoms vibrate harmonically on a rigid slab, with imaginary modes and those under 50 cm⁻¹ raised to that, which understates the entropy of what is loosely bound.", "°C": [200, 300, 400], "forward": "In every method its free energy only falls, so it's at the theory's ceiling of kT/h, about 1e13 per s.", "backward": {"rev-vdW-DF2_zero_point_change_to_the_top_eV": -0.03, "rev-vdW-DF2_prefactor_over_the_top_at_300_°C_per_s": "1.9e+13", "log10_rate_constant_per_s": {"rev-vdW-DF2": [-2.6, 0.4, 2.5], "r²SCAN+rVV10": [-1.9, 0.9, 2.9], "optB88-vdW": [-3.4, -0.3, 1.9], "RPBE": [-1.6, 1.2, 3.1], "range": [1.8, 1.5, 1.2], "range_without_RPBE": [1.5, 1.2, 1.0]}}}, "in_rev-vdW-DF2": {"apart": {"RuF5*": "Ru to 2 Al and 1 Ru; F to 1 Al (×4)", "AlH3*": "Al to 2 Al and 2 Ru; H to 1 Ru (×2)", "AlH3F*": "Al to 2 Al and 2 Ru; F to 1 Al; H to 1 Ru (×2)", "RuF4*": "Ru to 4 Al and 1 Ru; F to 1 Al (×4)"}, "along_the_path": {"before": {"eV_against_the_top_on_the_structures_mesh": -0.03, "parting_Ru1–F6_Å": 2.1, "forming_F6–Al7_Å": 2.7, "bonded": "Ru to 2 Al and 1 Ru; F to 1 Al (×4); Al to 2 Al and 2 Ru; H to 1 Ru (×2)"}, "top": {"eV_against_the_top_on_the_structures_mesh": 0.0, "parting_Ru1–F6_Å": 2.17, "forming_F6–Al7_Å": 2.41, "bonded": "Ru to 1 Al and 1 Ru; F to 1 Al (×4); Al to 2 Al and 2 Ru; H to 1 Ru (×2)"}, "after": {"eV_against_the_top_on_the_structures_mesh": -0.67, "parting_Ru1–F6_Å": 3.36, "forming_F6–Al7_Å": 1.81, "bonded": "Ru to 2 Al and 1 Ru; F to 1 Al (×4); Al to 2 Al and 2 Ru; H to 1 Ru (×2)"}}, "at_the_top": {"bonds_to_the_slab_Å": {"Ru1–Ru(s)": [2.29], "Ru1–Al(s)": [3.14], "F2–Al(s)": [1.84], "F3–Al(s)": [1.83], "F5–Al(s)": [1.84], "F6–Al(s)": [1.9], "Al7–Ru(s)": [2.5, 2.52], "Al7–Al(s)": [2.78, 3.03], "H8–Ru(s)": [1.66], "H9–Ru(s)": [1.66]}, "own_bonds_Å": {"Ru1–F2": 2.08, "Ru1–F3": 2.1, "Ru1–F4": 1.94, "Ru1–F5": 2.1, "Ru1–F6": 2.17, "F6–Al7": 2.41, "Al7–H8": 1.98, "Al7–H9": 1.96, "Al7–H10": 1.57}, "bader_charge_e": -1.71, "bader_charges_e": {"Ru1": 1.36, "F2": -0.78, "F3": -0.79, "F4": -0.56, "F5": -0.79, "F6": -0.84, "Al7": 2.04}, "work_function_eV": {"clean": 4.91, "with_it": 6.18}, "d_band_centre_of_the_bonded_atoms_when_clean_eV": -0.83, "largest_move_of_a_slab_atom_Å": 0.39, "wavenumbers_cm-1": "49i 13i 71 89 98 109 154 173 183 198 205 271 293 302 327 332 347 360 370 387 392 395 469 508 556 679 700 1783 1790 1939", "structure_Å": "Ru1 0.00 0.00 2.00; F2 -2.07 -0.21 2.09; F3 0.37 -2.07 1.99; F4 0.16 -0.09 3.92; F5 -0.43 2.05 2.04; F6 2.17 0.14 1.94; Al7 4.16 -1.20 2.04; H8 5.36 0.33 1.69; H9 2.92 -2.66 1.64; H10 4.32 -1.31 3.61; Al(s) -0.90 2.50 0.32; Ru(s) -0.09 -0.04 -0.29; Al(s) -2.72 -0.08 0.37; Al(s) 0.88 -2.52 0.28; Al(s) 2.59 0.00 0.10; Al(s) 6.00 -2.48 0.00; Ru(s) 5.17 0.01 0.07; Ru(s) 3.42 -2.54 0.06"}}, "notes": ["In rev-vdW-DF2, r²SCAN+rVV10, optB88-vdW, RPBE the top lies below the reactants or the products, so the barrier is only the rise to the higher of those."], "notes_on_the_results": {"doubts": ["RuF4* has a moment, but r²SCAN+rVV10 would make the whole slab a magnet. So that method ran without spin, and its energy includes rev-vdW-DF2's change with spin, of -0.00 eV.", "The minimum just before the top, with the reactants side by side, lies 0.19 eV below them apart, so the barrier from there is that much higher."]}, "run_times": ["a search for a fragment's poses with the learned potential PET-MAD (70 atoms): 698 s on 16 vCPUs (AMD EPYC).", "a search for a step's saddles with the learned potential PET-MAD (74 atoms): 1,726 s on 16 vCPUs (Intel Xeon).", "rev-vdW-DF2 search for a saddle and its ends in our DFT code, with the learned potential PET-MAD choosing the steps, 2 runs (74 atoms): 175 to 574 s each on 16 vCPUs (Intel Xeon).", "rev-vdW-DF2 relaxation of a slab in our DFT code (64 atoms): 22 s on 16 vCPUs (AMD EPYC).", "rev-vdW-DF2 single point on a slab in our DFT code, with a search for lower electronic states, 3 runs (64 to 74 atoms): 40 to 566 s each on 16 vCPUs (AMD EPYC, Intel Xeon).", "r²SCAN+rVV10 single point on a slab in our DFT code, with a search for lower electronic states, 2 runs (64 to 74 atoms): 60 to 213 s each on 16 vCPUs (AMD EPYC, Intel Xeon).", "optB88-vdW single point on a slab in our DFT code, with a search for lower electronic states, 2 runs (64 to 74 atoms): 46 to 61 s each on 16 vCPUs (Intel Xeon).", "RPBE single point on a slab in our DFT code, with a search for lower electronic states, 2 runs (64 to 74 atoms): 22 s each on 16 vCPUs (AMD EPYC, Intel Xeon).", "searches for saddles and their ends with a learned potential, and not DFT (74 atoms): 31 s on one shared H100.", "rev-vdW-DF2 force constants of an adsorbate by finite differences in our DFT code, 2 runs (74 atoms): 267 to 350 s each on 16 vCPUs (AMD EPYC)."]}